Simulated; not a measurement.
{"formula": "NaLiTl2Cl8", "space_group": "I-4", "property": "effective masses", "method": {"name": "r²SCAN+rVV10 without spin–orbit coupling or phonons, as the bare bands' conductivity masses, averaged over each edge's carriers at 300 K", "program": "The DFT code and BoltzTraP2 26.3.1", "known_error": "We have no test on bands as narrow as its holes', whose masses depend strongly on the functional, and whose real carriers often hop as small polarons, while in our tests the electrons' masses of 12 semiconductors were 8% off HSE06's."}, "notes": ["A carrier's mass is the harmonic mean over directions.", "The distance to the next band is the least at one k-point, among the states within 0.1 eV of the edge.", "Spin–orbit coupling splits a degenerate valence top, and can make the holes' density-of-states mass lighter.", "The remaining notes are on the crystal's structure and ground state.", "The gap of a halide in r²SCAN+rVV10 is typically 25 to 35% too narrow, by our tests."], "caution": "The crystal's structure or ground state is in some doubt; see the notes after the results.", "values": {"electron_mass_mₑ": 0.55, "electron_masses_by_direction_mₑ": {"in the ab plane": 0.51, "along c": 0.63}, "electron_density_of_states_mass_mₑ": 0.52, "effective_density_of_conduction_states_at_300_K_per_cm3": 9.5e+18, "conduction_bottom_at": "Γ", "distance_to_the_next_conduction_band_eV": 0.98, "hole_mass_mₑ": 4.7, "hole_masses_by_direction_mₑ": {"in the ab plane": 3.3, "along c": 22}, "hole_density_of_states_mass_mₑ": 11, "effective_density_of_valence_states_at_300_K_per_cm3": 9.4e+20, "valence_top_at": "Γ", "distance_to_the_next_valence_band_eV": 0.0}, "structure": {"cell": {"a": 6.368, "c": 14.884}, "sites": [["Na", "2a", 0, 0, 0], ["Li", "2c", 0, 0.5, 0.25], ["Tl", "2b", 0, 0, 0.5], ["Tl", "2d", 0, 0.5, 0.75], ["Cl", "8g", 0.2115, 0.2542, 0.4152], ["Cl", "8g", 0.2125, 0.7738, 0.8269]], "relaxed_in": "r²SCAN+rVV10", "starting_structure": "a calculated one from the Alexandria database"}, "ground_state": {"method": "r²SCAN+rVV10", "program": "dft", "energy_above_hull_meV_per_atom": 37, "magnetic_order": "none"}, "notes_on_the_results": {"notes": ["Two bands meet at the valence top, to within 5 meV.", "The remaining notes are on the crystal's structure and ground state.", "The crystal's relaxation moved far from the starting structure.", "The crystal's strongest bonds, judged by their lengths, formed layers before its relaxation, and now form a three-dimensional network."]}, "run_times": {"this_property": ["r²SCAN+rVV10 single point with band energies, 2 runs (12 atoms, 32 k-points): 9 s (bands at 1 k-point) and 23 s (bands at 34 k-points) on 4 vCPUs (Intel Xeon).", "r²SCAN+rVV10 single point with band energies, 4 runs (12 atoms, 32 k-points): from 25 s (bands at 197 k-points) to 41 s (bands at 320 k-points) on 16 vCPUs (Intel Xeon), summing to 2.1 min.", "BoltzTraP2, band interpolation and Boltzmann transport (12 atoms, 8 bands, 458 irreducible k-points): 6 s on 4 vCPUs (Intel Xeon).", "Together these used 36 vCPU-minutes."]}}